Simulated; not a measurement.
{"formula": "ScTi2Mn9", "space_group": "R-3m", "property": "electric field gradients and quadrupole couplings", "method": {"name": "r²SCAN", "program": "dft", "known_error": "In our tests on 74 crystals, none a known magnet or with a U, 83 quadrupole couplings lay typically 10% from the measured ones, but small ones can be far off, and in four salts with nearly degenerate d orbitals Fe's Mössbauer splittings were mostly 1.6 to 3 times too large."}, "notes": ["The gradients are for atoms at rest. Vzz is the tensor's principal value of largest size. A coupling is the size of eQVzz/h, for the isotope's tabulated quadrupole moment Q (Stone, IAEA, INDC(NDS)-0833, 2021). A site's number counts its element's sites in the structure's order.", "The gradients are those of the magnetic state, whose order, uneven filling of the orbitals or slight distortion can give a site a gradient or an asymmetry that the structure's symmetry forbids. Where it makes a site's atoms differ, the largest is given. An NQR line leaves out the hyperfine field of that order, which would split it.", "The remaining notes are on the crystal's structure and ground state.", "r²SCAN can give a metal moments that are too large, or that the real one lacks, and can choose the wrong order.", "r²SCAN's large moments on Mn made several metals' volumes over 5% too large in our tests."], "caution": "Some of these results are doubtful; see the notes after them.", "structure": {"cell": {"a": 5.146, "c": 23.602}, "sites": [["Sc", "3a", 0, 0, 0], ["Ti", "6c", 0, 0, 0.1443], ["Mn", "3b", 0, 0, 0.5], ["Mn", "6c", 0, 0, 0.3336], ["Mn", "18h", 0.1643, 0.8357, 0.2452]], "relaxed_in": "r²SCAN", "starting_structure": "a calculated one from the Alexandria database"}, "values": {"sites": {"Sc": {"Vzz_1e21_V_per_m2": 0.13, "asymmetry": 0.0, "Vzz_axis": "along c", "isotope": "45Sc", "quadrupole_coupling_size_MHz": 0.699, "highest_NQR_line_MHz": 0.15}, "Ti": {"Vzz_1e21_V_per_m2": -1.88, "asymmetry": 0.0, "isotope": "49Ti", "quadrupole_coupling_size_MHz": 11.2, "highest_NQR_line_MHz": 2.4}, "Mn1": {"Vzz_1e21_V_per_m2": -1.34, "asymmetry": 0.0, "isotope": "55Mn", "quadrupole_coupling_size_MHz": 10.7, "highest_NQR_line_MHz": 3.2}, "Mn2": {"Vzz_1e21_V_per_m2": -3.75, "asymmetry": 0.0, "isotope": "55Mn", "quadrupole_coupling_size_MHz": 29.9, "highest_NQR_line_MHz": 8.97}, "Mn3": {"Vzz_1e21_V_per_m2": -3.38, "asymmetry": 0.0, "isotope": "55Mn", "quadrupole_coupling_size_MHz": 27.0, "highest_NQR_line_MHz": 8.09}}}, "ground_state": {"method": "r²SCAN", "program": "dft", "energy_above_hull_meV_per_atom": 83, "magnetic_order": "ferrimagnetic", "kind_of_order_is_decided_in_this_method": false}, "notes_on_the_results": {"notes": ["At Ti, Mn1, Mn2 and Mn3, a coarser mesh of k-points may change the gradient by up to a quarter, or by 0.04 × 10²¹ V/m² where it is small.", "The remaining notes are on the crystal's structure and ground state.", "The magnetic order is undecided, since the lowest states are too close to rank with confidence."]}, "run_times": {"this_property": ["r²SCAN single point with electric field gradients, 2 runs (12 atoms, spin-polarised): 43 s (1,323 k-points) and 79 s (500 k-points) on 16 vCPUs."]}}